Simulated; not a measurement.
{"formula": "ScZr2Ru4Al", "space_group": "R-3m", "property": "orbital make-up of the electronic states", "method": {"name": "r²SCAN, with Löwdin's projections of the states", "program": "our DFT code", "known_error": "In our tests on 61 crystals, our DFT code and VASP agreed within 0.05 eV on a centre and 1 point on a share nine times in ten, but another choice of orbitals often changes a share by 10 to 60% of itself, and typically moves a centre by 0.1 eV, or by 0.3 for an early metal's d and 0.7 for a metal's p."}, "notes": ["Our DFT code projects the states on free atoms' orbitals, made orthogonal by Löwdin's method, and our own script averages over energy, so counts and shares are approximate.", "A shell's centre is the mean energy of the middle 80% of its filled states, over all its element's atoms, and its marks are the means around their 10% and 90% points. Its count includes its share of the bonds, so a formally empty shell has one too.", "Energies are from the Fermi level, and states are counted down to −12 eV, or −17 for Sc 3d, Zr 4d and Al 3p. A shell may have gaps between its marks, so its centre is a mean and needn't be a level. Weight in a distant band can pull a mark far out, and the centre too.", "Densities of states are of both spins, and are converged to about 5%, except beside narrow peaks and in dips. Those at the Fermi level are averaged over about 0.1 eV, so beside a steep edge they take in its tail.", "The rest of the states lies in shells that aren't named, such as most elements' outer s, or in no orbital, as between the atoms. Most metals' empty p shells aren't projected on, so their neighbours' counts and shares take in part of that weight.", "The d shell of Sc is wide enough to take in part of the neighbours' states, so its weight in the filled states and at the Fermi level can be too high."], "values": {"filled_shells": {"Sc 3d": {"electrons_per_atom": 1.8, "centre_eV": -2.04, "lower_mark_eV": -3.7, "upper_mark_eV": -0.6}, "Zr 4d": {"electrons_per_atom": 2.9, "centre_eV": -2.54, "lower_mark_eV": -4.2, "upper_mark_eV": -0.8}, "Ru 4d": {"electrons_per_atom": 7.5, "centre_eV": -2.08, "lower_mark_eV": -3.7, "upper_mark_eV": -0.7}, "Al 3p": {"electrons_per_atom": 2.1, "centre_eV": -3.19, "lower_mark_eV": -4.6, "upper_mark_eV": -0.9}}, "states_at_the_fermi_level_per_eV_per_atom": 0.46, "mean_states_per_eV_per_atom_in_ranges_from_the_fermi_level": {"−1.5 to 0 eV": 1.16, "−0.3 to 0 eV": 0.44, "0 to 0.3 eV": 0.49, "0 to 1.5 eV": 0.25}, "shares_at_the_fermi_level_percent": {"Ru 4d": 43, "Zr 4d": 22, "Sc 3d": 7, "Al 3p": 6, "the rest": 21}, "states_at_the_fermi_level_per_eV_per_atom_of_its_element": {"Sc 3d": 0.25, "Zr 4d": 0.41, "Ru 4d": 0.4, "Al 3p": 0.23}}, "structure": {"cell": {"a": 4.501, "c": 21.92}, "sites": [["Sc", "3a", 0, 0, 0], ["Zr", "6c", 0, 0, 0.2463], ["Ru", "6c", 0, 0, 0.1257], ["Ru", "6c", 0, 0, 0.3773], ["Al", "3b", 0, 0, 0.5]], "relaxed_in": "r²SCAN", "starting_structure": "a calculated one from the Alexandria database"}, "ground_state": {"method": "r²SCAN", "program": "our DFT code", "energy_above_hull_meV_per_atom": 9, "magnetic_order": "none"}, "notes_on_the_results": {"notes": ["Within 1.5 eV of the Fermi level the density of states, per eV and atom and averaged over about 0.1 eV, is highest (1.81) at −1.05 eV. Within 1.5 eV of the Fermi level it is lowest (0.045) at +0.95 eV."]}, "run_times": {"this_property": ["Our DFT code, r²SCAN single point with density of states (8 atoms, 9×9×9 k-mesh, 17×17×17 k-mesh for the density of states): 25 s on 16 vCPUs (AMD EPYC)."]}}